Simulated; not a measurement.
{"subject": "Segregation of Al to the coincidence interface of Ir(111) with Ti(0001)", "series": ["Guests at the coincidence interface of Ir(111) with Ti(0001), in which the guest changes", "Al at the interfaces of Ir (fcc), in which the other material or the faces that meet changes"], "method": "Plane-wave PAW r²SCAN, at a cutoff of 570 eV, with no spin–orbit coupling, zero-point energy or entropy. The periodic cell has 148 sites and one guest for every 1.02 nm² of the interface, 10.9 Å from its images. Its size is fixed, and its second interface, whose atoms are held, is 13.3 Å away across the Ir. The learned potential PET-MAD proposed forms at the interface from 27 starts. r²SCAN relaxed 9 of those forms, mostly the likeliest to be lowest. The perfect crystal, in a cell of 108 sites, was searched likewise. The starts had the guest both on sites and in holes, and an atom that it replaces goes to the perfect crystal. A guest beside a vacancy wasn't tried, and a large one may lie lower there. Nor was it tried on the sites of the Ti or inside that, where it may lie lower. Relaxations ran to 0.015 eV/Å, looser than the program's default, on 4 k-points with a Gaussian smearing of 0.25 eV. Each energy is a single point on 25 k-points, at a smearing of 0.15 eV, with a search for lower electronic states, extrapolated to no smearing. In those the program solves a few k-points and interpolates to the rest, which isn't its default, and the search's trials take a coarser mesh. The other cells' meshes are about as dense. The other methods are such single points on r²SCAN's lowest structures, scaled to their own volume of Ir: PBEsol (330 eV, lengths × 0.9959) and RPBE (330 eV, lengths × 1.011). Neighbours are an element's atoms up to 1.25 times as far as its nearest. A Bader charge is left out where the program warned that the basins are ill-defined. A segregation energy is a form's energy less that of the guest's lowest form in the perfect crystal, so a negative one means that the interface binds it. Whether the guest would dissolve or precipitate isn't tested.", "known_errors": "In our tests on 6 cases at interfaces, twice the area moved the lowest segregation energy by 0.04 eV on average (8% of the mean size, and at most 0.11 eV), and the change in the work of separation by 0.07 eV on average (8% of the mean size, and at most 0.18 eV). Harder searches on other potentials found a form over 0.05 eV lower, in the bulk or at the interface, in none of 20 random cases, and on the faces in 4 of 20. None of those tests had a compound wire or SiO2. ", "lab_check": "Too few measurements could be compared to pass or fail our segregation energies at interfaces. Against the only one, a loosely measured enthalpy at Al's interface with Al₂O₃, r²SCAN bound the guest too weakly, by 57% of the measured size.", "clean_interface": {"method": "r²SCAN", "surface_cells_of_wire_and_partner": [16, 13], "angle_between_their_shortest_lattice_vectors_deg": 13.9, "wire_strain_percent": 0, "partner_principal_strains_percent": [2.7, 2.7], "wire_thickness_A": 13.3, "partner_thickness_A": 9.0, "wire_atoms_in_a_full_layer": 16, "wire_atoms_added_at_the_interface": 0, "wires_outer_layers": [{"atoms": 16, "spacing_from_the_partners_first_layer_A": 2.14}], "pairs_across_the_interface": {"Ir-Ti": {"shortest_A": 2.37, "within_3.61_A": {"pairs_per_nm2": 46.9, "mean_A": 2.82}}}, "work_of_separation_J_m2": 5.67, "work_of_parting_one_layer_within_the_wire_J_m2": 3.47, "found_by": "learned potentials' searches over translations and the number of the wire's atoms, with the lowest forms relaxed in r²SCAN. The orientation and termination were chosen, and the interface was kept sharp."}, "doubts": ["Some of these results are doubtful; see the notes after them."], "in_the_perfect_crystal": [{"form": "in place of Ir", "r²SCAN": {"site_without_the_guest": {"neighbours": "12 Ir at a mean 2.72 Å", "Voronoi_volume_A3": 14.2}, "guest_to_neighbours_A": {"Ir": [2.71, 2.71, 2.71, 2.71, 2.71, 2.71, 2.71, 2.71, 2.71, 2.71, 2.71, 2.71]}, "guest_Voronoi_volume_A3": 14.1, "largest_move_of_the_host_A": 0.01, "guest_Bader_charge_e": 2.32, "guest_Hirshfeld_moment_muB": 0.0}, "PBEsol": {"guest_Hirshfeld_moment_muB": 0.0}, "RPBE": {"guest_Hirshfeld_moment_muB": 0.0}}], "at_the_interface": [{"form": "in place of Ir, 3.3 Å from the plane", "such_places_per_nm2": 2.93, "r²SCAN": {"site_without_the_guest": {"neighbours": "12 Ir at a mean 2.73 Å", "Voronoi_volume_A3": 14.4}, "guest_to_neighbours_A": {"Ir": [2.7, 2.7, 2.71, 2.71, 2.71, 2.72, 2.72, 2.74, 2.75, 2.75, 2.79, 2.8]}, "guest_Voronoi_volume_A3": 14.4, "largest_move_of_the_host_A": 0.06, "guest_Bader_charge_e": 2.26, "guest_Hirshfeld_moment_muB": 0.0, "segregation_energy_eV": -0.03}, "PBEsol": {"guest_Hirshfeld_moment_muB": 0.0}, "RPBE": {"guest_Hirshfeld_moment_muB": 0.0}}, {"form": "in place of Ir, 3.3 Å from the plane", "such_places_per_nm2": 2.93, "r²SCAN": {"site_without_the_guest": {"neighbours": "12 Ir at a mean 2.74 Å", "Voronoi_volume_A3": 14.5}, "guest_to_neighbours_A": {"Ir": [2.68, 2.71, 2.71, 2.72, 2.72, 2.73, 2.74, 2.74, 2.77, 2.77, 2.78, 2.81]}, "guest_Voronoi_volume_A3": 14.5, "largest_move_of_the_host_A": 0.04, "guest_Bader_charge_e": 2.26, "guest_Hirshfeld_moment_muB": 0.0, "segregation_energy_eV": -0.02}}, {"form": "in place of Ir, 3.4 Å from the plane", "such_places_per_nm2": 2.93, "r²SCAN": {"site_without_the_guest": {"neighbours": "12 Ir at a mean 2.73 Å", "Voronoi_volume_A3": 14.3}, "guest_to_neighbours_A": {"Ir": [2.63, 2.66, 2.67, 2.7, 2.73, 2.73, 2.74, 2.74, 2.75, 2.78, 2.8, 2.82]}, "guest_Voronoi_volume_A3": 14.3, "largest_move_of_the_host_A": 0.08, "guest_Bader_charge_e": 2.27, "guest_Hirshfeld_moment_muB": 0.0, "segregation_energy_eV": -0.01}}, {"form": "in place of Ir, 3.4 Å from the plane (the tightest site)", "such_places_per_nm2": 0.98, "r²SCAN": {"site_without_the_guest": {"neighbours": "12 Ir at a mean 2.71 Å", "Voronoi_volume_A3": 14.1}, "guest_to_neighbours_A": {"Ir": [2.65, 2.65, 2.65, 2.69, 2.69, 2.69, 2.72, 2.72, 2.72, 2.77, 2.77, 2.77]}, "guest_Voronoi_volume_A3": 14.0, "largest_move_of_the_host_A": 0.05, "guest_Bader_charge_e": 2.29, "guest_Hirshfeld_moment_muB": 0.0, "segregation_energy_eV": 0.02}}, {"form": "in place of Ir, 3.4 Å from the plane", "such_places_per_nm2": 2.93, "r²SCAN": {"site_without_the_guest": {"neighbours": "12 Ir at a mean 2.73 Å", "Voronoi_volume_A3": 14.3}, "guest_to_neighbours_A": {"Ir": [2.68, 2.7, 2.71, 2.72, 2.72, 2.72, 2.73, 2.73, 2.74, 2.75, 2.76, 2.78]}, "guest_Voronoi_volume_A3": 14.3, "largest_move_of_the_host_A": 0.05, "guest_Bader_charge_e": 2.27, "guest_Hirshfeld_moment_muB": 0.0, "segregation_energy_eV": 0.03}}, {"form": "in place of Ir, 3.3 Å from the plane", "such_places_per_nm2": 2.93, "r²SCAN": {"site_without_the_guest": {"neighbours": "12 Ir at a mean 2.73 Å", "Voronoi_volume_A3": 14.4}, "guest_to_neighbours_A": {"Ir": [2.69, 2.7, 2.72, 2.72, 2.73, 2.74, 2.74, 2.75, 2.76, 2.77, 2.77, 2.79]}, "guest_Voronoi_volume_A3": 14.5, "largest_move_of_the_host_A": 0.06, "guest_Bader_charge_e": 2.26, "guest_Hirshfeld_moment_muB": 0.0, "segregation_energy_eV": 0.07}}, {"form": "in place of Ir, 1.0 Å from the plane (the roomiest site)", "such_places_per_nm2": 2.93, "r²SCAN": {"site_without_the_guest": {"neighbours": "3 Ti at a mean 2.77 Å and 9 Ir at a mean 2.75 Å", "Voronoi_volume_A3": 14.6}, "guest_to_neighbours_A": {"Ir": [2.55, 2.6, 2.64, 2.65, 2.65, 2.75, 2.77, 2.77, 2.82], "Ti": [2.75, 2.94, 3.34]}, "guest_Voronoi_volume_A3": 14.7, "largest_move_of_the_host_A": 0.09, "guest_Hirshfeld_moment_muB": 0.0, "segregation_energy_eV": 0.86}}], "lowest_form": {"segregation_energy_eV": {"r²SCAN": -0.03, "PBEsol": -0.05, "RPBE": -0.04}, "agreement": "In r²SCAN, PBEsol and RPBE the value is within 0.05 eV of zero."}, "cohesion": {"method": "The cell is parted between its two materials by 13 Å of vacuum, with a dipole correction, and relaxed. The change in the work of separation is the guest's energy on the faces less that in its lowest form at the interface (Rice and Wang's measure), so a positive one strengthens it and a negative one embrittles it. This is ideal brittle parting, with no plasticity, and it matters only as far as the guest gathers there. r²SCAN relaxed 6 of the potential's forms on the faces. The two materials stay joined at the cell's second interface.", "lab_check": "This sort missed its lab check, of the sign of a guest's effect on adhesion. With the guest in the lowest form that counted on either face, r²SCAN (in some cases r²SCAN+rVV10) had the right sign in 12 of 13 cases where it lowers a measured adhesion, and in 6 of 11 where it raises one (3 of 11 before we found values on oxides' faces unsound, and stopped counting them). With the guest kept on the wire's face those were 9 of 13 and 9 of 11. Most of the measurements are loose, and a bare face can be far more reactive than a real one.", "doubts": ["Some of these results are doubtful; see the notes after them."], "with_the_guest_on_the_face_of_the_wire": {"form": "in place of Ir, in the outermost plane of the face of Ir", "r²SCAN": {"site_without_the_guest": {"neighbours": "9 Ir at a mean 2.71 Å"}, "guest_to_neighbours_A": {"Ir": [2.74, 2.74, 2.74, 2.75, 2.75, 2.75, 2.75, 2.75, 2.75]}, "largest_move_of_the_host_A": 0.04, "guest_Bader_charge_e": 1.97, "guest_Hirshfeld_moment_muB": 0.0, "change_in_work_function_eV": -0.07, "segregation_energy_eV": -0.52}, "PBEsol": {"guest_Hirshfeld_moment_muB": 0.0}, "RPBE": {"guest_Hirshfeld_moment_muB": 0.0}, "change_in_work_of_separation_eV_per_guest": {"r²SCAN": -0.49, "PBEsol": -0.54, "RPBE": -0.39}}, "with_the_guest_on_the_face_of_the_other_material": {"form": "added, 1.8 Å beyond the outermost plane of the face of Ti", "r²SCAN": {"guest_to_neighbours_A": {"Ti": [2.46, 2.89, 2.93]}, "largest_move_of_the_host_A": 0.51, "guest_Hirshfeld_moment_muB": 0.21, "change_in_work_function_eV": 0.13}, "PBEsol": {"guest_Hirshfeld_moment_muB": 0.02}, "RPBE": {"guest_Hirshfeld_moment_muB": 0.08}}, "notes_on_the_results": {"doubts": ["In r²SCAN, PBEsol and RPBE, on the faces, the cell without the guest is magnetic, and the guest can change its moments.", "The clean Ir parts more easily within itself, so this isn't where the joint would break, and its own atoms may also gain by staying on the other face."]}}, "structure": {"about": "The lowest form at the interface, relaxed in r²SCAN, in Å, from the guest outwards. The interface is normal to z.", "cell": [[10.875, 0.0, 0.0], [-5.437, 9.418, 0.0], [-5.437, 3.139, 22.324]], "atoms": "Al 0.00 0.00 0.00; Ir 2.70 0.00 -0.04; Ir 1.32 2.36 -0.04; Ir -1.29 -0.81 2.24; Ir -1.35 -2.35 -0.07; Ir -1.38 2.34 -0.04; Ir 1.33 0.78 -2.24; Ir -2.72 -0.02 -0.05; Ir 1.38 -2.36 -0.07; Ir -0.01 -1.57 -2.26; Ir -1.38 0.77 -2.25; Ir -0.02 1.57 2.30; Ir 1.42 -0.81 2.27; Ir 0.06 -3.16 2.12; Ir -0.03 3.12 -2.25; Ir 2.70 -1.57 -2.26; Ir -2.76 1.49 2.25; Ir 2.67 1.64 2.26; Ir -2.73 -1.57 -2.26; Ti 0.27 -0.10 4.37; Ir -2.71 -3.06 2.22; Ir 4.01 2.37 -0.06; Ir -0.04 4.68 -0.03; Ir 4.05 0.78 -2.26; Ir -1.45 3.86 2.26; Ir 2.68 3.14 -2.26; Ir 4.06 -2.38 -0.03; Ir -4.11 2.30 -0.06; Ir -0.02 -4.71 -0.10; Ir -2.75 3.11 -2.26; Ir -0.02 1.56 -4.47; Ir 1.33 -0.79 -4.47; Ir 1.34 -3.93 -2.27; Ir 4.08 -0.82 2.27; Ir -1.38 -3.92 -2.27; Ir -1.38 -0.78 -4.47; Ir -4.10 0.77 -2.26; Ir 1.29 3.98 2.27; Ir 2.74 -3.22 2.23; Ir -4.13 -0.79 2.27; Ti -2.60 -0.80 4.35; Ti -1.61 2.17 4.39; Ti 1.29 2.65 4.39; Ti -0.66 -3.01 4.38; Ir 5.40 -0.01 -0.04; Ir -2.75 4.66 -0.06; Ti 2.39 -2.17 4.38; Ir 2.69 1.56 -4.49; Ir -0.02 -3.15 -4.48; Ir -2.75 1.57 -4.48; Ti 3.36 0.50 4.36; Ir -4.17 3.85 2.14; Ir 5.41 -1.58 -2.26; Ir 4.05 -3.94 -2.26; Ir 4.05 -0.80 -4.48; Ir 1.34 3.92 -4.47; Ir -1.37 3.91 -4.47; Ir -2.74 -3.13 -4.47; Ir 2.71 -3.16 -4.47; Ir -4.10 -0.78 -4.48; Ir -5.55 1.55 2.21; Ti -4.44 1.40 4.36; Ir 5.43 -3.11 2.24; Ti -0.75 5.00 4.35; Ir -5.47 3.12 -2.26; Ir 0.00 -0.01 -6.69; Ti -1.31 0.38 6.63; Ti -3.38 -3.93 4.37; Ti 1.67 1.02 6.63; Ti 0.78 -1.84 6.63; Ir 6.79 -2.34 -0.04; Ti 5.45 -1.57 4.42; Ir -1.37 -2.32 -6.67; Ti -3.62 4.42 4.38; Ir -4.10 3.91 -4.47; Ir 1.37 -2.39 -6.67; Ir 2.70 -0.03 -6.70; Ir -1.39 2.33 -6.70; Ir 1.32 2.37 -6.70; Ir -5.48 1.55 -4.48; Ir -2.76 0.00 -6.70; Ti -0.38 3.29 6.64; Ti -2.16 -2.49 6.66; Ir 5.42 -3.15 -4.48; Ti 3.75 -1.13 6.69; Ti -3.37 2.58 6.63; Ti -4.22 -0.33 6.68; Ir 4.01 2.33 -6.67; Ir -0.02 -4.71 -6.63; Ir 6.76 -3.93 -2.26; Ir -4.14 2.33 -6.67; Ir 4.07 -2.37 -6.69; Ir -6.84 4.00 2.13; Ti -6.60 3.28 4.37; Ir 5.40 -0.02 -6.70; Ir 2.73 -4.75 -6.67; Ti -2.45 5.46 6.66; Ti 0.35 -0.15 8.96; Ir -6.83 3.92 -4.47; Ir 0.06 -1.57 -8.96; Ir 1.32 0.81 -8.99; Ir -1.35 0.78 -8.99; Ti -6.29 1.74 6.66; Ti -1.69 2.10 8.96; Ti -2.57 -0.83 8.96; Ir 8.10 -4.69 -0.06; Ti -0.48 -3.03 8.90; Ti 1.29 2.75 8.96; Ti 5.89 -3.25 6.68; Ir -2.70 -1.50 -8.99; Ir -0.03 3.10 -8.99; Ir 2.71 -1.67 -8.99; Ti 2.42 -2.32 8.93; Ti 3.34 0.55 8.96; Ir -1.31 -3.87 -8.87; Ti -5.45 4.71 6.60; Ir 6.77 -2.34 -6.70; Ir 5.43 -4.70 -6.69; Ir 1.36 -4.02 -8.87; Ir -2.77 3.05 -8.96; Ir 3.98 0.77 -8.99; Ir 2.65 3.20 -8.96; Ir -4.19 0.81 -8.99; Ti -4.61 1.39 8.93; Ti -0.81 4.98 8.96; Ti -3.77 4.26 8.91; Ir 5.42 -1.58 -9.02; Ti -5.45 -1.57 9.00; Ir 4.10 -4.00 -8.99; Ir -5.55 3.16 -8.87; Ti -1.03 -1.41 -11.10; Ti -0.02 1.56 -11.15; Ti 2.08 -0.50 -11.09; Ti -8.33 3.96 6.63; Ti -2.85 0.77 -11.09; Ir 8.14 -4.67 -6.67; Ti 1.15 -3.28 -11.11; Ti -6.68 3.47 8.91; Ti 3.05 2.18 -11.10; Ir 6.85 -3.87 -8.99; Ti 4.11 -2.66 -11.11; Ti 5.13 0.09 -11.11; Ti -4.80 2.97 -11.11; Ti 3.34 -5.50 -11.10; Ti 7.00 -2.17 -11.11; Ti 6.15 -5.01 -11.09; Ti -8.74 5.63 8.93; Ti 9.02 -4.42 -11.11"}, "notes_on_the_results": {"doubts": ["Some forms at the interface were set aside, since their host stayed below the clean cell's energy without the guest. So that cell isn't its own lowest form."]}, "run_times": ["relaxations with the learned potential PET-MAD, which propose the guest's sites, 3 runs (108 to 148 atoms): 101 to 273 s each on 16 vCPUs (AMD EPYC, Intel Xeon).", "r²SCAN relaxation, 3 runs (108 to 109 atoms): 135 to 451 s each on 8 vCPUs (AMD EPYC).", "r²SCAN single point, with a search for lower electronic states, in the DFT code, 8 runs (108 to 148 atoms): 302 to 4,802 s each on 16 vCPUs (AMD EPYC, Intel Xeon).", "PBEsol stresses of the perfect crystal, for its lattice, in the DFT code (1 atoms): 5 s on 16 vCPUs (AMD EPYC).", "PBEsol single point, with a search for lower electronic states, in the DFT code, 2 runs (108 atoms): 139 to 180 s each on 8 vCPUs (AMD EPYC).", "RPBE stresses of the perfect crystal, for its lattice, in the DFT code (1 atoms): 5 s on 16 vCPUs (AMD EPYC).", "RPBE single point, with a search for lower electronic states, in the DFT code, 2 runs (108 atoms): 145 to 211 s each on 8 vCPUs (AMD EPYC).", "r²SCAN relaxation, 2 runs (148 atoms): 15 to 32 s each on one H200.", "r²SCAN relaxation, 12 runs (148 to 149 atoms): 253 to 1,712 s each on 16 vCPUs (AMD EPYC, AMD EPYC 9755, Intel Xeon, Intel Xeon 6975P-C).", "r²SCAN single point, with a search for lower electronic states, in the DFT code, 2 runs (148 atoms): 78 to 123 s each on one H200.", "r²SCAN single point, with a search for lower electronic states, in the DFT code, in which at least one calculation stopped for want of memory: 158 s on 16 vCPUs (AMD EPYC).", "r²SCAN single point, with a search for lower electronic states, in the DFT code (148 atoms): 1,556 s on 32 vCPUs (AMD EPYC).", "PBEsol single point, with a search for lower electronic states, in the DFT code (148 atoms): 1,582 s on 16 vCPUs (Intel Xeon).", "PBEsol single point, with a search for lower electronic states, in the DFT code, 2 runs (148 atoms): 33 to 44 s each on one H200.", "RPBE single point, with a search for lower electronic states, in the DFT code (148 atoms): 517 s on 16 vCPUs (Intel Xeon).", "RPBE single point, with a search for lower electronic states, in the DFT code, 2 runs (148 atoms): 31 to 49 s each on one H200.", "r²SCAN relaxation, 3 runs (148 to 149 atoms): 804 to 937 s each on 32 vCPUs (AMD EPYC).", "r²SCAN relaxation, 7 runs (148 to 149 atoms): 41 to 111 s each on one H100.", "r²SCAN single point, with a search for lower electronic states, in the DFT code, 3 runs (148 to 149 atoms): 104 to 364 s each on one H100.", "PBEsol single point, with a search for lower electronic states, in the DFT code, 3 runs (148 to 149 atoms): 33 to 34 s each on one H100.", "RPBE single point, with a search for lower electronic states, in the DFT code, 3 runs (148 to 149 atoms): 31 to 34 s each on one H100."]}